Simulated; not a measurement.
{"formula": "Ba3O2(PO4)", "space_group": "Cm", "property": "band gap and magnetic moments under pressure", "method": {"name": "r²SCAN, from cells of slightly less and more volume with the shape and atoms relaxed, at 0 K", "program": "dft", "known_error": "In our tests of r²SCAN on nine mostly stiff crystals without moments, the gap's dE/d ln V was on average 1.0 eV from the measured one and its dE/dP 7 meV per GPa, though a soft crystal's error per GPa can be many times that, and those tests say nothing of a magnet's slopes."}, "notes": ["The remaining notes are on the crystal's structure and ground state.", "Where the moments lie on non-metals, the gap in r²SCAN can be far narrower than a hybrid functional's.", "r²SCAN can choose the wrong magnetic order, or give one to a crystal that really has none."], "caution": "The crystal's structure or ground state is in some doubt; see the notes after the results.", "values": {"gap_slope_with_pressure_meV_per_GPa": -21.5, "gap_slope_with_log_volume_eV": 1.02, "least_direct_gap_slope_with_log_volume_eV": 1.31, "log_moment_slope_with_log_volume": 0.06, "hydrostatic_bulk_modulus_GPa": 47.2}, "structure": {"cell": {"a": 13.269, "b": 10.46, "c": 5.514, "beta": 90.54}, "sites": [["Ba", "2a", 0, 0, 0], ["Ba", "2a", 0.2146, 0, 0.5056], ["Ba", "4b", 0.0029, 0.3059, 0.4736], ["Ba", "4b", 0.2311, 0.3041, 0.9773], ["P", "2a", 0.4147, 0, 0.9303], ["P", "2a", 0.8108, 0, 0.4425], ["O", "2a", 0.4065, 0, 0.2103], ["O", "2a", 0.5258, 0, 0.8457], ["O", "2a", 0.7006, 0, 0.3462], ["O", "2a", 0.8149, 0, 0.7223], ["O", "4b", 0.1048, 0.1637, 0.757], ["O", "4b", 0.1172, 0.1618, 0.2162], ["O", "4b", 0.3616, 0.1206, 0.8239], ["O", "4b", 0.3652, 0.3789, 0.3453]], "relaxed_in": "r²SCAN", "starting_structure": "a calculated one from the Alexandria database"}, "ground_state": {"method": "r²SCAN", "program": "dft", "energy_above_hull_meV_per_atom": 115, "band_gap_eV": 1.46, "magnetic_order": "antiferromagnetic"}, "notes_on_the_results": {"notes": ["With 2% less and more volume (steps of 0.02 in ln V), and the shape and atoms relaxed, in the same magnetic order, the pressure changes by +1.01 and −0.88 GPa, which is a bulk modulus of 47.2 GPa. Each 1% of volume changes a by 0.63%, b by 0.28% and c by 0.10%, and the angles too.", "The r²SCAN gap changes by −21 meV when squeezed and by +20 meV when stretched, so dE/d ln V is 1.02 eV and dE/dP is −21.5 meV per GPa.", "The least direct gap changes by −27 meV when squeezed and by +25 meV when stretched, so its dE/d ln V is 1.31 eV and its dE/dP is −27.9 meV per GPa.", "The integral of the spin density's size, which is 0.11 μB per atom, changes by −0.11% when squeezed and by +0.14% when stretched, so d ln m/d ln V is 0.06.", "The remaining notes are on the crystal's structure and ground state.", "The crystal's relaxation began in space group Cmc2_1 with 20 atoms in the primitive cell, and didn't keep that symmetry.", "Against the structure on which the magnetic orders were first compared, the lowest one's relaxation strains the crystal by up to 1.1% and shifts atoms by up to 0.12 Å."]}, "run_times": {"this_property": ["r²SCAN relaxation in a fixed cell, 9 runs (40 atoms, 60 k-points, spin-polarised): from 95 s (3 steps) to 9.2 min (5 steps) on 16 vCPUs, summing to 37 min.", "r²SCAN single point with band energies, 3 runs (40 atoms, 60 k-points, bands at 66 k-points, spin-polarised): 2.1 to 5.7 min each on 16 vCPUs, summing to 12 min.", "Together these used 13 vCPU-hours."]}}